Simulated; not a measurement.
{"formula": "Y2HgO4", "space_group": "C2/m", "property": "refractive index and optical absorption", "method": {"name": "r²SCAN by independent particles, moved to HSE06's gap, without excitons, local fields, phonons or spin–orbit coupling", "program": "dft", "known_error": "In our tests on 54 crystals with direct gaps over 1.2 eV, it missed the refractive index measured below the gap by 3% on average, while Abbe numbers were about a quarter too high, and absorption near the edge was often only half the measured."}, "notes": ["If p, d or f levels of Hg form a band edge, spin–orbit coupling mixes them, which can brighten a weak or forbidden transition, though not one that parity forbids, and can shrink the spread between polarisations.", "The onsets share the error of HSE06's gap. In our tests on 150 semiconductors to which it gave 1 to 4 eV, HSE06 missed the measured gap by 0.3 eV on average, and was up to about 1 eV too narrow in ionic ones.", "The remaining notes are on the crystal's structure and ground state.", "The gap in r²SCAN is typically 20 to 30% too narrow, by our tests."], "structure": {"cell": {"a": 13.562, "b": 3.61, "c": 10.048, "beta": 122.42}, "sites": [["Y", "4i", 0.1192, 0, 0.4613], ["Y", "4i", 0.3401, 0, 0.1997], ["Hg", "4i", 0.3868, 0, 0.8391], ["O", "4i", 0.0823, 0, 0.6531], ["O", "4i", 0.267, 0, 0.3871], ["O", "4i", 0.2979, 0, 0.9454], ["O", "4i", 0.4646, 0, 0.7186]], "relaxed_in": "r²SCAN", "starting_structure": "a calculated one from the Materials Project"}, "values": {"refractive_index_at_long_wavelengths": 2.05, "electronic_permittivity": 4.21, "refractive_index_at_589_nm": 2.1, "refractive_index_at_589_nm_by_polarisation": {"along b": 2.04, "at 55° from a": 2.07, "at 23° from c": 2.2}, "birefringence_at_long_wavelengths": 0.14, "birefringence_at_589_nm": 0.155, "abbe_number": 28, "onset_of_direct_absorption_at_1_per_μm_eV": 3.95, "onset_above_band_gap_eV": 0.24, "onset_of_direct_absorption_at_10_per_μm_eV": 4.56, "direct_absorption_at_589_nm_per_μm": 0, "efficiency_of_an_ideal_solar_cell_0.5_μm_thick_by_direct_absorption_percent": 0.1}, "ground_state": {"method": "r²SCAN", "program": "dft", "energy_above_hull_meV_per_atom": 0, "magnetic_order": "none"}, "notes_on_the_results": {"notes": ["Every transition is moved up by 0.99 eV, which makes the least direct gap 3.82 eV, as in HSE06. The band gap in HSE06 is 3.72 eV, and without phonons nothing is absorbed between the two.", "The transition across r²SCAN's least direct gap, at Γ, is weak: its Kane energy 2|p|²/m is 0.15 eV, as a mean over polarisations. The first transition at that point whose mean Kane energy is 1 eV or more lies 2.59 eV higher.", "Some polarisation reaches 1 per μm at 3.86 eV, and at 4.05 eV all of them do, a spread of 0.19 eV. The first polarisation lies at 27° from c and the last along b, 90° apart.", "Up to 11 eV, the mean ε₂, smoothed by 0.1 eV, has peaks of 6.4 at 8.5 eV and 4.9 at 9.7 eV."]}, "run_times": {"this_property": ["HSE06 single point with band energies (14 atoms, 54 k-points, bands at 6 k-points): 26 s on 16 vCPUs (AMD EPYC).", "r²SCAN single point with independent-particle optics (14 atoms, 80 k-points, 20-point k-mesh for the optics, 130 bands, k·p interpolation between the k-points): 84 s on 4 vCPUs (Intel Xeon).", "r²SCAN single point with independent-particle optics (14 atoms, 80 k-points, 1 k-point for the optics, 43 empty bands): 27 s on 4 vCPUs (Intel Xeon).", "Together these used 14 vCPU-minutes."]}}